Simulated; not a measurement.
{"formula": "CdIn2O4", "space_group": "Fd-3m", "property": "the gap in a hybrid made for molecules, with unscreened exchange at long range", "method": {"name": "a long-range corrected hybrid, starting from the crystal as relaxed in r²SCAN", "program": "dft", "settings": {"hybrid": "CAM-B3LYP"}, "run_in": "CAM-B3LYP", "as_run": ["The DFT code calculated the crystal as relaxed in r²SCAN, with no atom moved, in CAM-B3LYP, which has 19% exact exchange at short range and 65% at long range, with parameters fitted to molecules."], "in_general": "CAM-B3LYP (Yanai et al., 2004) and LC-ωPBE (Vydrov and Scuseria, 2006) lack a crystal's screening. Spin–orbit coupling and zero-point motion are left out. Allowing for those, in our tests CAM-B3LYP's gaps were 1 to 3 eV too wide in semiconductors and main-group oxides, and LC-ωPBE's 4 to 5, reaching 5 and 7 with partly filled d shells. CAM-B3LYP was within about 1 eV in alkali halides and alkaline-earth fluorides. The DFT code gives the levels and the moments. Our own scripts find the band edges, taking levels between the k-mesh's points from a like hybrid of shorter range.", "caveats": ["It is calculated as a normal spinel, with all the Cd on the tetrahedral sites. Real samples can be partly inverted."]}, "notes": ["The DFT code calculated the crystal as relaxed in r²SCAN, with no atom moved, in CAM-B3LYP, which has 19% exact exchange at short range and 65% at long range, with parameters fitted to molecules."], "values": {"band_gap_by_CAM-B3LYP_in_eV": 5.48}, "structure": {"origin_choice": 2, "cell": {"a": 9.201}, "sites": [["Cd", "8a", 0.125, 0.125, 0.125], ["In", "16d", 0.5, 0.5, 0.5], ["O", "32e", 0.2631, 0.2631, 0.2631]], "relaxed_in": "r²SCAN", "starting_structure": "a measured one from the Crystallography Open Database"}, "notes_on_the_results": {"notes": ["Band gap (CAM-B3LYP): 5.48 eV, indirect, from L to Γ. The least direct gap is 5.57 eV, at Γ. r²SCAN's own gap is 1.57 eV, and its least direct gap is 1.63 eV."]}, "run_times": {"this_calculation": ["CAM-B3LYP single point (14 atoms, 4×4×4 k-mesh): 23 s on 16 vCPUs (AMD EPYC)."]}}